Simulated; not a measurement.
{"formula": "Sc4MgRu3", "space_group": "P4/mmm", "property": "orbital make-up of the electronic states", "method": {"name": "r²SCAN, with Löwdin's projections of the states", "program": "our DFT code", "known_error": "In our tests on 61 crystals, our DFT code and VASP agreed within 0.05 eV on a centre and 1 point on a share nine times in ten, but another choice of orbitals often changes a share by 10 to 60% of itself, and typically moves a centre by 0.1 eV, or by 0.3 for an early metal's d and 0.7 for a metal's p."}, "notes": ["Our DFT code projects the states on free atoms' orbitals, made orthogonal by Löwdin's method, and our own script averages over energy, so counts and shares are approximate.", "A shell's centre is the mean energy of the middle 80% of its filled states, over all its element's atoms, and its marks are the means around their 10% and 90% points. Its count includes its share of the bonds, so a formally empty shell has one too.", "Energies are from the Fermi level, and states are counted down to −12 eV, or −17 for Sc 3d. A shell may have gaps between its marks, so its centre is a mean and needn't be a level. Weight in a distant band can pull a mark far out, and the centre too.", "Densities of states are of both spins, and are converged to about 5%, except beside narrow peaks and in dips. Those at the Fermi level are averaged over about 0.1 eV, so beside a steep edge they take in its tail.", "The rest of the states lies in shells that aren't named, such as most elements' outer s, or in no orbital, as between the atoms. Most metals' empty p shells aren't projected on, so their neighbours' counts and shares take in part of that weight.", "The d shell of Sc is wide enough to take in part of the neighbours' states, so its weight in the filled states and at the Fermi level can be too high."], "caution": "The crystal's structure or ground state is in some doubt; see the notes after the results.", "structure": {"cell": {"a": 4.581, "c": 6.672}, "sites": [["Sc", "4i", 0, 0.5, 0.2701], ["Mg", "1a", 0, 0, 0], ["Ru", "1b", 0, 0, 0.5], ["Ru", "1c", 0.5, 0.5, 0], ["Ru", "1d", 0.5, 0.5, 0.5]], "relaxed_in": "r²SCAN", "starting_structure": "a calculated one from the Alexandria database"}, "values": {"filled_shells": {"Sc 3d": {"electrons_per_atom": 1.9, "centre_eV": -1.85, "lower_mark_eV": -3.3, "upper_mark_eV": -0.4}, "Ru 4d": {"electrons_per_atom": 7.6, "centre_eV": -1.88, "lower_mark_eV": -3.1, "upper_mark_eV": -0.9}}, "states_at_the_fermi_level_per_eV_per_atom": 0.5, "mean_states_per_eV_per_atom_in_ranges_from_the_fermi_level": {"−1.5 to 0 eV": 0.98, "−0.3 to 0 eV": 0.45, "0 to 0.3 eV": 0.54, "0 to 1.5 eV": 0.47}, "shares_at_the_fermi_level_percent": {"Sc 3d": 45, "Ru 4d": 20, "the rest": 35}, "states_at_the_fermi_level_per_eV_per_atom_of_its_element": {"Sc 3d": 0.45, "Ru 4d": 0.26}}, "ground_state": {"method": "r²SCAN", "program": "our DFT code", "energy_above_hull_meV_per_atom": 37, "magnetic_order": "none"}, "notes_on_the_results": {"notes": ["Within 1.5 eV of the Fermi level the density of states, per eV and atom and averaged over about 0.1 eV, is highest (1.73) at the lower end of that range. Within 1.5 eV of the Fermi level it is lowest (0.094) at +1.05 eV.", "The remaining notes are on the crystal's structure and ground state.", "The crystal lies 37 meV per atom above another structure of this formula, one built by analogy with a form of Sc₄MgCd₃, in space group P4/mmm too but with its atoms arranged differently."]}, "run_times": {"this_property": ["Our DFT code, r²SCAN single point with density of states (8 atoms, 384 k-points, 1,960-point k-mesh for the density of states): 15 s on 16 vCPUs (Intel Xeon)."]}}